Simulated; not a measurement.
{"formula": "Rb2PbUTe4", "space_group": "P2/m", "property": "orbital make-up of the electronic states", "method": {"name": "r²SCAN+rVV10, with Löwdin's projections of the states", "program": "our DFT code", "known_error": "In our tests on 61 crystals, our DFT code and VASP agreed within 0.05 eV on a centre and 1 point on a share nine times in ten, but another choice of orbitals often changes a share by 10 to 60% of itself, and typically moves a centre by 0.1 eV, or by 0.3 for an early metal's d and 0.7 for a metal's p."}, "notes": ["Our DFT code projects the states on free atoms' orbitals, made orthogonal by Löwdin's method, and our own script averages over energy, so counts and shares are approximate.", "A shell's centre is the mean energy of the middle 80% of its filled states, over all its element's atoms, and its marks are the means around their 10% and 90% points. Its count includes its share of the bonds, so a formally empty shell has one too.", "In reality the 5f states of U are much changed by spin–orbit coupling and by correlation, which are left out, so their figures are only a rough guide.", "The shares of the highest filled and the lowest empty state are means over any states that are degenerate with them. Those within 0.3 eV can differ, since a flatter band nearby can outweigh that state.", "The rest of the states lies in shells that aren't named, such as most elements' outer s, or in no orbital, as between the atoms. Most metals' empty p shells aren't projected on, so their neighbours' counts and shares take in part of that weight.", "The d shell of U is wide enough to take in part of the neighbours' states, so its weight in the filled states can be too high.", "These states are calculated without spin–orbit coupling, which would split Pb 6p, Rb 4p and Te 5p.", "The remaining notes are on the crystal's structure and ground state.", "A partly filled 5f shell has several states in r²SCAN, and a calculation can end in one that is up to 0.1 eV per atom above the lowest, with another gap and another ranking of the magnetic orders.", "The ground state's moments on uranium are the spins alone, without the orbital moments that spin–orbit coupling brings. The real moments on uranium, and their order, may be quite different, or they may vanish.", "With moments on an open 5f shell, the gap in r²SCAN+rVV10 was typically one to two thirds of HSE06's in our tests, both without spin–orbit coupling, which may narrow them.", "With spin–orbit coupling a gap in r²SCAN+rVV10 is usually too narrow, so it needn't be nearer the real one than the gap without.", "r²SCAN+rVV10 can choose the wrong magnetic order, or give one to a crystal that really has none."], "caution": "The crystal's structure or ground state is in some doubt; see the notes after the results.", "values": {"filled_shells": {"Rb 4p": {"electrons_per_atom": 6.0, "centre_eV": -11.44, "lower_mark_eV": -11.7, "upper_mark_eV": -10.9}, "Pb 6s": {"electrons_per_atom": 2.0, "centre_eV": -7.31, "lower_mark_eV": -10.0, "upper_mark_eV": -1.7}, "Pb 6p": {"electrons_per_atom": 1.8, "centre_eV": null, "lower_mark_eV": null, "upper_mark_eV": -1.5}, "U 6d": {"electrons_per_atom": 2.4, "centre_eV": null, "lower_mark_eV": null, "upper_mark_eV": -1.2}, "U 5f": {"electrons_per_atom": 2.9, "centre_eV": -0.71, "lower_mark_eV": -1.6, "upper_mark_eV": -0.2}, "Te 5s": {"electrons_per_atom": 1.7, "centre_eV": -10.34, "lower_mark_eV": -11.2, "upper_mark_eV": -9.1}, "Te 5p": {"electrons_per_atom": 4.6, "centre_eV": -1.84, "lower_mark_eV": -3.1, "upper_mark_eV": -0.8}}, "shares_within_0.3_eV_of_the_valence_band_top_percent": {"U 5f": 71, "Te 5p": 24, "U 6d": 3, "Pb 6p": 1, "Pb 6s": 1, "the rest": 1}, "shares_within_0.3_eV_of_the_conduction_band_bottom_percent": {"U 5f": 75, "Te 5p": 20, "U 6d": 1, "Te 5s": 1, "the rest": 3}, "shares_of_the_highest_filled_state_percent": {"U 5f": 68, "Te 5p": 30, "the rest": 1}, "shares_of_the_lowest_empty_state_percent": {"U 5f": 82, "Te 5p": 14, "Te 5s": 1, "the rest": 3}}, "structure": {"cell": {"a": 8.045, "b": 4.627, "c": 8.735, "beta": 107.33}, "sites": [["Rb", "1a", 0, 0, 0], ["Rb", "1e", 0.5, 0.5, 0], ["Pb", "1f", 0, 0.5, 0.5], ["U", "1g", 0.5, 0, 0.5], ["Te", "2m", 0.2545, 0, 0.7048], ["Te", "2n", 0.2784, 0.5, 0.2975]], "relaxed_in": "r²SCAN+rVV10", "starting_structure": "a calculated one from the Alexandria database"}, "ground_state": {"method": "r²SCAN+rVV10", "program": "our DFT code", "energy_above_hull_meV_per_atom": 0, "magnetic_order": "antiferromagnetic", "kind_of_order_is_decided_in_this_method": false}, "notes_on_the_results": {"notes": ["Part of Pb 6p lies far down, among the s bands, which pull its lower mark down to −9.8 eV, and can pull its centre too, which comes out at −3.23 eV, so neither is given as a value.", "Part of U 6d lies far down, among the s bands, which pull its lower mark down to −10.3 eV, and can pull its centre too, which comes out at −3.13 eV, so neither is given as a value.", "Energies are from the valence-band top, and states are counted down to −12 eV, or −17 for Rb 4p, Pb 6s, Pb 6p, U 6d, Te 5s and Te 5p. A shell may have gaps between its marks, so its centre is a mean and needn't be a level. Weight in a distant band can pull a mark far out, and the centre too.", "The highest energy at which Rb 4p holds most of the states is −11.06 eV, with no empty range between that and the next filled states.", "The remaining notes are on the crystal's structure and ground state.", "The magnetic order is undecided, since the lowest states are too close to rank with confidence."]}, "run_times": {"this_property": ["Our DFT code, r²SCAN+rVV10 single point with density of states (16 atoms, 63 k-points, 360-point k-mesh for the density of states, spin-polarised): 99 s on 16 vCPUs (AMD EPYC)."]}}